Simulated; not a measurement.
{"material": "In₀.₃₇₅Al₀.₆₂₅N/Al₀.₅₆₂₅Ga₀.₄₃₇₅N on GaN(0001)", "family": "junctions of wurtzite nitrides and oxides", "design": {"substrate": "GaN", "face": "0001", "first": "In0.375Al0.625N", "second": "Al0.5625Ga0.4375N"}, "junction": "In₀.₃₇₅Al₀.₆₂₅N/Al₀.₅₆₂₅Ga₀.₄₃₇₅N on GaN(0001)", "substrate": "GaN", "face": "0001", "method": "VASP 6.6.1, with our DFT code for larger cells. Each layer is strained to the substrate's lattice and relaxed in r²SCAN+rVV10. Its band edges are HSE06's, plus the shift that spin–orbit coupling gives the valence edge in r²SCAN. A superlattice of the two, relaxed in r²SCAN, lines them up. An alloy's conduction edge is the centre of its lowest unfolded valley. For the first layer, our DFT code then relaxed the small cell and several random ones of 256 atoms in r²SCAN+rVV10, under the same strain, and calculated their levels in HSE06. The random cells' mean edges take the place of the small cell's. They are lined up with that cell by the mean potential at their atoms. The two programs' energies are matched at the small cell's highest filled and lowest empty levels, and our DFT code's unfolded weights are scaled to match VASP's in the small cell. The superlattice, the spin–orbit shift and the structures that are shown are the small cell's.", "check_against_measurements": {"summary": "Against ten measured wurtzite junctions, all with GaN or ZnO as one side, changes in the barrier for holes were worse than predicting none. That comes from ScAlN on GaN, which missed a second-hand value (Jin et al., 2020, as quoted by Lonergan et al., 2026) by 0.79 eV. Our DFT code gives the same barrier within 0.01, and the cause is unchecked. Scandium was left out of these rules after that was seen. The other nine missed by 0.07 on average, where their measured barriers average only 0.11 and none is over 0.25, so they miss the bar too. Of four barriers for electrons, two came out at about half the measured value, and one at over twice it. Larger barriers are unchecked, and the gaps weren't scored.", "properties": {"barrier for electrons": {"bar": "missed, with only four measured junctions against the six needed, which were 0.18 eV off on barriers that average 0.33", "least_change_taken_as_resolved": "0.35 eV"}, "barrier for holes": {"bar": "missed, with an error in a change of 0.25 eV, or 0.09 without one junction with scandium, where predicting no change has 0.17 and the bar is half of that", "least_change_taken_as_resolved": "0.35 eV"}}, "failed": {"barrier for holes, counting one junction with scandium, which was then left out of the family": "an error in a change of 0.25 eV, against a bar of 0.09 and 0.17 for predicting no change"}}, "limits": "The atoms are at rest and the interfaces abrupt. Each layer is taken as coherent and uniform, whether or not it could be grown so. This method's gaps are mostly too small, by up to about 0.3 eV in cubic III–V compounds, 0.5 in cubic II–VI ones and 0.9 in ZnO, so it can close a narrow gap that is really open. On this polar face the layers' polarisation gives them fields. The barriers are the steps at the interfaces, without those. In the first layer, the small cell lines indium up in a chain, which tends to lift and split its top valence levels. That is why the edges are from larger cells. The splitting and the structures that are shown, the superlattice's too, have the chain, and aren't the random alloy's. The random cells' standard errors are only from the scatter between them, and their edges aren't known to have converged with their size. In the first layer, the highest level of some random cells is a tail state with little of Γ's weight, and their band itself lies lower. The alloy of the second layer has only its small cell. An alloy's small cell can split its top valence bands without any strain, which lifts its valence edge. The small cell also mixes the valleys, so the conduction edge can lie 0.3 eV or more above the cell's lowest level, and is then uncertain by about 0.1. The line-up is the mean over two cuts of the alloy's cell, of which the first is shown. The check against measurements was made without the larger cells, so it doesn't test that step.", "definition": "A barrier is the step in energy that a carrier meets in passing from the first layer into the second, as the mean of the superlattice's two interfaces. For electrons it is the second layer's conduction edge less the first's, and for holes the first layer's valence edge less the second's.", "barriers_eV": {"HSE06": {"electrons": 1.133, "holes": 0.207}, "HSE06 with spin–orbit coupling": {"electrons": 1.133, "holes": 0.203}}, "alignment_as_calculated": "of type I, with both carriers in the first layer, though its smaller barrier is near enough to zero for the method's error to change the type", "fields_along_0001_in_the_superlattices_layers_MV_per_cm": [-5.4, 3.3], "first_layer": {"material": "In0.375Al0.625N", "cell": "one special quasirandom structure of 32 atoms, and 12 random cells of 256 for its edges", "unstrained_a_by_Vegards_law_A": 3.267, "mean_strain_in_plane_percent": -2.6, "strain_along_growth_axis_percent": 2.07, "mean_tensile_stress_in_plane_GPa": -9.8, "mean_bond_lengths_A": {"Al–N": 1.901, "In–N": 2.098}, "band_gap_eV": {"HSE06": 2.877, "HSE06 with spin–orbit coupling": 2.882}, "standard_errors_of_the_random_cells_mean_eV": {"valence_edge": 0.026, "conduction_edge": 0.007, "gap": 0.031}, "small_cells_HSE06_valleys_above_its_own_conduction_edge_eV": {"Γ": [0.0], "U": [2.12, 2.1, 2.11], "K": [2.55], "M": [2.95, 2.96, 3.04]}, "small_cells_r2SCAN_splitting_of_top_two_valence_bands_by_strain_and_its_low_symmetry_eV": 0.041, "small_cells_own_highest_level_above_the_valence_edge_eV": 0.135, "structure_before_relaxing": {"cell_A": [[6.364, 0.0, 0.0], [-3.182, 5.511, 0.0], [0.0, 0.0, 10.665]], "symbols": ["In", "N", "Al", "N", "Al", "N", "In", "N", "Al", "N", "In", "N", "Al", "N", "Al", "N", "Al", "N", "Al", "N", "Al", "N", "In", "N", "Al", "N", "Al", "N", "In", "N", "In", "N"], "positions_A": [[0.0, 1.837, 1.333], [0.0, 1.837, 3.333], [1.591, 0.919, 4.0], [1.591, 0.919, 0.667], [0.0, 1.837, 6.666], [0.0, 1.837, 8.666], [1.591, 0.919, 9.332], [1.591, 0.919, 5.999], [-1.591, 4.593, 1.333], [-1.591, 4.593, 3.333], [0.0, 3.674, 4.0], [0.0, 3.674, 0.667], [-1.591, 4.593, 6.666], [-1.591, 4.593, 8.666], [0.0, 3.674, 9.332], [0.0, 3.674, 5.999], [3.182, 1.837, 1.333], [3.182, 1.837, 3.333], [4.773, 0.919, 4.0], [4.773, 0.919, 0.667], [3.182, 1.837, 6.666], [3.182, 1.837, 8.666], [4.773, 0.919, 9.332], [4.773, 0.919, 5.999], [1.591, 4.593, 1.333], [1.591, 4.593, 3.333], [3.182, 3.674, 4.0], [3.182, 3.674, 0.667], [1.591, 4.593, 6.666], [1.591, 4.593, 8.666], [3.182, 3.674, 9.332], [3.182, 3.674, 5.999]]}, "structure_after_relaxing": {"cell_A": [[6.364, 0.0, 0.0], [-3.182, 5.511, 0.0], [0.0, 0.0, 10.716]], "symbols": ["In", "N", "Al", "N", "Al", "N", "In", "N", "Al", "N", "In", "N", "Al", "N", "Al", "N", "Al", "N", "Al", "N", "Al", "N", "In", "N", "Al", "N", "Al", "N", "In", "N", "In", "N"], "positions_A": [[0.008, 1.855, 1.42], [0.012, 1.689, 3.514], [1.591, 0.891, 4.064], [1.73, 0.857, 0.769], [-0.011, 1.829, 6.64], [-0.012, 1.976, 8.561], [1.614, 0.923, 9.341], [1.591, 0.894, 5.998], [-1.586, 4.609, 1.392], [-1.698, 4.679, 3.277], [-0.011, 3.7, 4.064], [-0.028, 3.817, 0.605], [-1.595, 4.57, 6.647], [-1.496, 4.513, 8.54], [-0.036, 3.678, 9.337], [-0.107, 3.606, 6.138], [3.167, 1.819, 1.497], [3.17, 1.823, 3.412], [4.774, 0.91, 4.026], [4.624, 0.866, 0.835], [3.201, 1.847, 6.518], [3.184, 1.871, 8.37], [4.736, 0.965, 9.425], [4.786, 1.03, 5.917], [1.562, 4.599, 1.389], [1.7, 4.663, 3.299], [3.199, 3.689, 3.95], [3.177, 3.654, 0.922], [1.639, 4.585, 6.715], [1.485, 4.517, 8.807], [3.218, 3.635, 9.487], [3.321, 3.622, 5.854]]}}, "second_layer": {"material": "Al0.5625Ga0.4375N", "cell": "one special quasirandom structure of 32 atoms", "unstrained_a_by_Vegards_law_A": 3.137, "mean_strain_in_plane_percent": 1.43, "strain_along_growth_axis_percent": -0.57, "mean_tensile_stress_in_plane_GPa": 6.7, "mean_bond_lengths_A": {"Al–N": 1.907, "Ga–N": 1.958}, "band_gap_eV": {"HSE06": 4.216, "HSE06 with spin–orbit coupling": 4.217}, "HSE06_valleys_above_conduction_edge_eV": {"Γ": [0.0], "U": [1.55, 1.55, 1.56], "K": [2.13], "M": [2.16, 2.17, 2.17]}, "r2SCAN_splitting_of_top_two_valence_bands_by_strain_and_the_cells_low_symmetry_eV": 0.149, "structure_before_relaxing": {"cell_A": [[6.364, 0.0, 0.0], [-3.182, 5.511, 0.0], [0.0, 0.0, 10.038]], "symbols": ["Al", "N", "Al", "N", "Ga", "N", "Al", "N", "Ga", "N", "Al", "N", "Al", "N", "Ga", "N", "Al", "N", "Ga", "N", "Al", "N", "Ga", "N", "Ga", "N", "Al", "N", "Al", "N", "Ga", "N"], "positions_A": [[0.0, 1.837, 1.255], [0.0, 1.837, 3.137], [1.591, 0.919, 3.764], [1.591, 0.919, 0.627], [0.0, 1.837, 6.274], [0.0, 1.837, 8.156], [1.591, 0.919, 8.783], [1.591, 0.919, 5.646], [-1.591, 4.593, 1.255], [-1.591, 4.593, 3.137], [0.0, 3.674, 3.764], [0.0, 3.674, 0.627], [-1.591, 4.593, 6.274], [-1.591, 4.593, 8.156], [0.0, 3.674, 8.783], [0.0, 3.674, 5.646], [3.182, 1.837, 1.255], [3.182, 1.837, 3.137], [4.773, 0.919, 3.764], [4.773, 0.919, 0.627], [3.182, 1.837, 6.274], [3.182, 1.837, 8.156], [4.773, 0.919, 8.783], [4.773, 0.919, 5.646], [1.591, 4.593, 1.255], [1.591, 4.593, 3.137], [3.182, 3.674, 3.764], [3.182, 3.674, 0.627], [1.591, 4.593, 6.274], [1.591, 4.593, 8.156], [3.182, 3.674, 8.783], [3.182, 3.674, 5.646]]}, "structure_after_relaxing": {"cell_A": [[6.364, 0.0, 0.0], [-3.182, 5.511, 0.0], [0.0, 0.0, 10.066]], "symbols": ["Al", "N", "Al", "N", "Ga", "N", "Al", "N", "Ga", "N", "Al", "N", "Al", "N", "Ga", "N", "Al", "N", "Ga", "N", "Al", "N", "Ga", "N", "Ga", "N", "Al", "N", "Al", "N", "Ga", "N"], "positions_A": [[0.008, 1.834, 1.248], [0.039, 1.856, 3.154], [1.594, 0.922, 3.758], [1.594, 0.955, 0.634], [0.009, 1.836, 6.264], [0.036, 1.815, 8.214], [1.596, 0.917, 8.791], [1.628, 0.901, 5.65], [-1.592, 4.598, 1.264], [-1.593, 4.593, 3.229], [-0.002, 3.669, 3.766], [-0.003, 3.639, 0.668], [-1.591, 4.597, 6.245], [-1.592, 4.638, 8.152], [-0.004, 3.68, 8.779], [-0.002, 3.709, 5.663], [3.175, 1.836, 1.251], [3.143, 1.86, 3.15], [4.77, 0.926, 3.756], [4.771, 0.957, 0.694], [3.175, 1.838, 6.261], [3.143, 1.815, 8.158], [4.765, 0.919, 8.789], [4.739, 0.904, 5.709], [1.593, 4.589, 1.264], [1.594, 4.55, 3.217], [3.184, 3.667, 3.775], [3.185, 3.636, 0.659], [1.592, 4.587, 6.244], [1.59, 4.594, 8.14], [3.184, 3.674, 8.77], [3.185, 3.669, 5.682]]}}, "superlattice_before_relaxing": {"cell_A": [[6.364, 0.0, 0.0], [-3.182, 5.511, 0.0], [0.0, 0.0, 31.173]], "symbols": ["In", "N", "Al", "N", "Al", "N", "In", "N", "Al", "N", "In", "N", "Al", "N", "Al", "N", "Al", "N", "Al", "N", "Al", "N", "In", "N", "Al", "N", "Al", "N", "In", "N", "In", "N", "In", "N", "Al", "N", "Al", "N", "In", "N", "Al", "N", "Al", "N", "Al", "N", "Al", "N", "Al", "N", "Al", "N", "Ga", "N", "Al", "N", "Ga", "N", "Al", "N", "Al", "N", "Ga", "N", "Al", "N", "Ga", "N", "Al", "N", "Ga", "N", "Ga", "N", "Al", "N", "Al", "N", "Ga", "N", "Al", "N", "Al", "N", "Ga", "N", "Al", "N", "Al", "N", "Ga", "N", "Ga", "N", "Al", "N"], "positions_A": [[0.008, 1.855, 1.42], [0.012, 1.689, 3.514], [1.591, 0.891, 4.064], [1.73, 0.857, 0.769], [-0.011, 1.829, 6.64], [-0.012, 1.976, 8.561], [1.614, 0.923, 9.341], [1.591, 0.894, 5.998], [-1.586, 4.609, 1.392], [-1.698, 4.679, 3.277], [-0.011, 3.7, 4.064], [-0.028, 3.817, 0.605], [-1.595, 4.57, 6.647], [-1.496, 4.513, 8.54], [-0.036, 3.678, 9.337], [-0.107, 3.606, 6.138], [3.167, 1.819, 1.497], [3.17, 1.823, 3.412], [4.774, 0.91, 4.026], [4.624, 0.866, 0.835], [3.201, 1.847, 6.518], [3.184, 1.871, 8.37], [4.736, 0.965, 9.425], [4.786, 1.03, 5.917], [1.562, 4.599, 1.389], [1.7, 4.663, 3.299], [3.199, 3.689, 3.95], [3.177, 3.654, 0.922], [1.639, 4.585, 6.715], [1.485, 4.517, 8.807], [3.218, 3.635, 9.487], [3.321, 3.622, 5.854], [0.008, 1.855, 12.136], [0.012, 1.689, 14.23], [1.591, 0.891, 14.78], [1.73, 0.857, 11.485], [-1.586, 4.609, 12.108], [-1.698, 4.679, 13.992], [-0.011, 3.7, 14.779], [-0.028, 3.817, 11.32], [3.167, 1.819, 12.213], [3.17, 1.823, 14.128], [4.774, 0.91, 14.741], [4.624, 0.866, 11.551], [1.562, 4.599, 12.105], [1.7, 4.663, 14.014], [3.199, 3.689, 14.666], [3.177, 3.654, 11.638], [0.008, 1.834, 17.321], [0.039, 1.856, 19.228], [1.594, 0.922, 19.831], [1.594, 0.955, 16.708], [0.009, 1.836, 22.337], [0.036, 1.815, 24.287], [1.596, 0.917, 24.864], [1.628, 0.901, 21.723], [-1.592, 4.598, 17.337], [-1.593, 4.593, 19.302], [-0.002, 3.669, 19.839], [-0.003, 3.639, 16.741], [-1.591, 4.597, 22.318], [-1.592, 4.638, 24.225], [-0.004, 3.68, 24.853], [-0.002, 3.709, 21.736], [3.175, 1.836, 17.324], [3.143, 1.86, 19.224], [4.77, 0.926, 19.83], [4.771, 0.957, 16.768], [3.175, 1.838, 22.334], [3.143, 1.815, 24.231], [4.765, 0.919, 24.862], [4.739, 0.904, 21.783], [1.593, 4.589, 17.337], [1.594, 4.55, 19.291], [3.184, 3.667, 19.849], [3.185, 3.636, 16.732], [1.592, 4.587, 22.318], [1.59, 4.594, 24.213], [3.184, 3.674, 24.843], [3.185, 3.669, 21.755], [0.008, 1.834, 27.387], [0.039, 1.856, 29.294], [1.594, 0.922, 29.897], [1.594, 0.955, 26.774], [-1.592, 4.598, 27.404], [-1.593, 4.593, 29.368], [-0.002, 3.669, 29.906], [-0.003, 3.639, 26.807], [3.175, 1.836, 27.39], [3.143, 1.86, 29.29], [4.77, 0.926, 29.896], [4.771, 0.957, 26.834], [1.593, 4.589, 27.404], [1.594, 4.55, 29.357], [3.184, 3.667, 29.915], [3.185, 3.636, 26.798]]}, "superlattice_after_relaxing": {"cell_A": [[6.364, 0.0, 0.0], [-3.182, 5.511, 0.0], [0.0, 0.0, 31.173]], "symbols": ["In", "N", "Al", "N", "Al", "N", "In", "N", "Al", "N", "In", "N", "Al", "N", "Al", "N", "Al", "N", "Al", "N", "Al", "N", "In", "N", "Al", "N", "Al", "N", "In", "N", "In", "N", "In", "N", "Al", "N", "Al", "N", "In", "N", "Al", "N", "Al", "N", "Al", "N", "Al", "N", "Al", "N", "Al", "N", "Ga", "N", "Al", "N", "Ga", "N", "Al", "N", "Al", "N", "Ga", "N", "Al", "N", "Ga", "N", "Al", "N", "Ga", "N", "Ga", "N", "Al", "N", "Al", "N", "Ga", "N", "Al", "N", "Al", "N", "Ga", "N", "Al", "N", "Al", "N", "Ga", "N", "Ga", "N", "Al", "N"], "positions_A": [[0.031, 1.831, 1.381], [0.028, 1.708, 3.484], [1.609, 0.909, 4.011], [1.746, 0.867, 0.668], [-0.003, 1.842, 6.593], [-0.011, 1.984, 8.533], [1.609, 0.928, 9.324], [1.602, 0.905, 5.963], [-1.581, 4.628, 1.332], [-1.698, 4.698, 3.23], [0.004, 3.726, 3.995], [0.02, 3.83, 0.722], [-1.586, 4.581, 6.606], [-1.496, 4.521, 8.516], [-0.039, 3.683, 9.308], [-0.1, 3.619, 6.09], [3.189, 1.836, 1.386], [3.19, 1.841, 3.339], [4.789, 0.931, 3.982], [4.655, 0.867, 0.74], [3.206, 1.856, 6.492], [3.179, 1.875, 8.354], [4.738, 0.97, 9.396], [4.79, 1.043, 5.887], [1.618, 4.617, 1.359], [1.736, 4.686, 3.271], [3.218, 3.699, 3.913], [3.198, 3.672, 0.757], [1.644, 4.594, 6.675], [1.482, 4.522, 8.783], [3.216, 3.643, 9.461], [3.329, 3.627, 5.829], [-0.016, 1.856, 12.134], [-0.022, 1.688, 14.247], [1.576, 0.895, 14.756], [1.709, 0.858, 11.491], [-1.605, 4.606, 12.103], [-1.724, 4.667, 14.01], [-0.025, 3.701, 14.789], [-0.047, 3.816, 11.314], [3.153, 1.822, 12.197], [3.156, 1.823, 14.125], [4.743, 0.893, 14.749], [4.607, 0.867, 11.535], [1.543, 4.6, 12.083], [1.674, 4.66, 14.002], [3.158, 3.684, 14.665], [3.161, 3.656, 11.627], [-0.013, 1.791, 17.324], [0.026, 1.822, 19.23], [1.588, 0.91, 19.842], [1.583, 0.929, 16.674], [0.007, 1.828, 22.365], [0.038, 1.81, 24.316], [1.597, 0.912, 24.911], [1.629, 0.893, 21.736], [-1.636, 4.584, 17.354], [-1.617, 4.58, 19.311], [-0.009, 3.651, 19.829], [-0.018, 3.622, 16.891], [-1.59, 4.588, 22.345], [-1.587, 4.634, 24.253], [-0.001, 3.674, 24.901], [-0.005, 3.699, 21.737], [3.164, 1.829, 17.278], [3.135, 1.854, 19.194], [4.757, 0.914, 19.85], [4.748, 0.93, 16.677], [3.171, 1.826, 22.373], [3.145, 1.808, 24.268], [4.771, 0.913, 24.911], [4.731, 0.895, 21.801], [1.605, 4.581, 17.347], [1.6, 4.54, 19.296], [3.176, 3.651, 19.877], [3.168, 3.627, 16.601], [1.585, 4.577, 22.347], [1.59, 4.589, 24.242], [3.187, 3.67, 24.882], [3.181, 3.655, 21.779], [0.016, 1.837, 27.467], [0.049, 1.867, 29.388], [1.627, 0.924, 29.965], [1.597, 0.956, 26.824], [-1.588, 4.595, 27.462], [-1.586, 4.595, 29.426], [0.014, 3.7, 29.998], [0.005, 3.636, 26.857], [3.183, 1.841, 27.442], [3.156, 1.876, 29.336], [4.76, 0.926, 29.973], [4.781, 0.958, 26.884], [1.604, 4.587, 27.462], [1.611, 4.554, 29.414], [3.195, 3.669, 30.007], [3.192, 3.637, 26.834]]}, "run_times": ["r²SCAN+rVV10 relaxation of the 32-atom cell in our DFT code (32 atoms): 16 s on 16 vCPUs (AMD EPYC).", "HSE06 levels of the 32-atom cell in our DFT code (32 atoms): 35 s on 16 vCPUs (Intel Xeon).", "r²SCAN+rVV10 relaxation of a random cell of 256 atoms in our DFT code, 12 runs (256 atoms): 134 to 460 s each on 32 vCPUs (AMD EPYC, Intel Xeon).", "HSE06 levels of a random cell of 256 atoms in our DFT code, 6 runs (256 atoms): 118 to 379 s each on 32 vCPUs (Intel Xeon).", "HSE06 levels of a random cell of 256 atoms in our DFT code, 6 runs (256 atoms): 13 to 16 s each on one H100."]}